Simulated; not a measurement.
{"step": "CH3N(C)CH2* → CH3N(C)CH* + H*", "face": "Ru(0001)", "about": "Part of a network of reactions for the thermal atomic layer deposition of Ru on itself. The slab was cut from the crystal at rev-vdW-DF2's lattice (a = 2.711, c = 4.276 Å), and is 6.4 Å thick, with its lowest 50% of atoms held. In rev-vdW-DF2's tests of this slab with Cl, CO and an adatom, a finer k-mesh than the energies' moved an energy of adsorption by up to 0.01 eV (0.5%), a wider cell (where the site was the same) by 0.01 eV (0.6%), and more held layers by 0.07 eV (3.3%), where the percentages are of those energies' mean size.", "method": "Plane-wave PAW DFT in our DFT code. rev-vdW-DF2 made the structures and vibrations, from starts that learned potentials proposed, and r²SCAN+rVV10, optB88-vdW and RPBE are single points on those structures. optB88-vdW is close kin to rev-vdW-DF2, so their agreement shows little, and RPBE has no dispersion, so it binds large fragments too weakly. A star marks what is adsorbed. Each fragment is alone in its cell on a clean face, where a film that grows is crowded and rough. Energies are electronic, with no zero-point energy unless they say so. The slab is Ru64, with its lowest 32 atoms held, in a cell of 1.02 nm² by 22.5 Å, with a dipole correction. Its k-mesh is 2×2 shifted for structures and 3×3 shifted for energies, which are extrapolated from a Gaussian smearing of 0.2 eV. Each energy had a search for lower electronic states. rev-vdW-DF2's also tested for a magnet, and the other methods have spin only where it found one. Wavenumbers are with the slab held still, so by the reduced mass the stretch of a bond to one of its atoms is too low, by up to about half where that atom is much the lighter. Reactants and products are each at their lowest found, and apart, from runs that aren't among those timed here. Atoms count as bonded within 1.22 times the sum of their covalent radii plus 0.1 Å, and hollows of different stacking aren't told apart.", "search": "The learned potential PET-MAD began 18 scans and 40 guesses with the bonds half made, and refined the lowest, which it also tried at 24 other places. Another learned potential climbed from 32 copies of the lowest tops. DFT tried 2 of the lowest paths, and a lower one may exist. Moves between sites and conformers are taken to be faster than the step. One calculator jumped between all these structures, which is the likely cause of any warning on its trajectory's energy.", "known_errors": ["Against 15 barriers of small molecules on Ru, Rh, Ir and NiAl, derived from measurements (three are those of functionals that match molecular beams, one of them RPBE), the mean absolute error was 0.41 eV (46% of the mean size) in rev-vdW-DF2, 0.50 (55%) in r²SCAN+rVV10, 0.35 (39%) in optB88-vdW and 0.16 (18%) in RPBE. On average rev-vdW-DF2 put the 7 from the gas 0.56 eV (77%) too low, the 5 splittings on the surface 0.29 eV (31%) too low and the 3 recombinations 0.28 eV (22%) too high. In rev-vdW-DF2, 29 differences between them of over 0.2 eV (0.87 on average) were 58% off, and 86% had the right sign. So rev-vdW-DF2 missed our pass mark (0.2 eV and 25%, with differences under 50% off and 85% right in sign). RPBE met it. Trends between faces are barely tested. No measured case had a halogen, a precursor or a large ligand, or was on Mo or a silicide.", "A random 162 steps were searched again on PET-MAD alone, about three times as hard and from another seed. In rev-vdW-DF2 its top was over 0.1 eV lower (about 14% of a typical barrier) in 24, and that much higher in 11. Only 10 of the lower ones were converged saddles that lead to the products, and those were at most 0.5 eV lower.", "As a test of the program alone, VASP made r²SCAN+rVV10 single points on the same structures for 1099 steps of smaller fragments without spin. Its barriers differed from our DFT code's by a mean 0.004 eV (0.6% of their mean size), and by at most 0.03."], "outcome": "The top is a saddle that was converged on DFT's forces, with a negative curvature along its mode. DFT relaxations from its two sides gave the structures before and after it. Those could stop at 0.05 eV/Å, so either may be a shelf and no true minimum.", "top_above_the_reactants_eV": {"rev-vdW-DF2": 0.63, "r²SCAN+rVV10": 0.59, "optB88-vdW": 0.74, "RPBE": 0.71, "range": "0.15 eV, 22% of their mean size (0.15 eV without RPBE)"}, "reaction_energy_eV": {"rev-vdW-DF2": -0.03, "r²SCAN+rVV10": -0.11, "optB88-vdW": 0.08, "RPBE": 0.07, "range": "0.19 eV, of values near zero (0.19 eV without RPBE)", "signs": "differ"}, "rates": {"about": "By transition-state theory, at kT/h over the highest in free energy of the top and the two sides, with no tunnelling, diffusion or count of equivalent paths. Where two fragments meet, a constant is per site, and is to be multiplied by both coverages. The adsorbate's atoms vibrate harmonically on a rigid slab, with imaginary modes and those under 50 cm⁻¹ raised to that, which understates the entropy of what is loosely bound.", "°C": [200, 300, 400], "forward": {"rev-vdW-DF2_zero_point_change_to_the_top_eV": -0.17, "rev-vdW-DF2_prefactor_over_the_top_at_300_°C_per_s": "1.5e+13", "log10_rate_constant_per_s": {"rev-vdW-DF2": [8.1, 9.1, 9.8], "r²SCAN+rVV10": [8.6, 9.5, 10.1], "optB88-vdW": [7.0, 8.1, 8.9], "RPBE": [7.3, 8.4, 9.2], "range": [1.6, 1.4, 1.2], "range_without_RPBE": [1.6, 1.4, 1.2]}}, "backward": {"rev-vdW-DF2_zero_point_change_to_the_top_eV": -0.02, "rev-vdW-DF2_prefactor_over_the_top_at_300_°C_per_s": "1.2e+13", "log10_rate_constant_per_s": {"rev-vdW-DF2": [6.1, 7.4, 8.3], "r²SCAN+rVV10": [5.7, 7.1, 8.0], "optB88-vdW": [6.2, 7.4, 8.3], "RPBE": [6.3, 7.5, 8.4], "range": [0.6, 0.4, 0.4], "range_without_RPBE": [0.5, 0.3, 0.3]}}}, "in_rev-vdW-DF2": {"apart": {"CH3N(C)CH2*": "C to 3 Ru; N to 1 Ru; C to 1 Ru", "CH3N(C)CH*": "C to 3 Ru; N to 1 Ru; C to 2 Ru", "H*": "H to 3 Ru"}, "along_the_path": {"before": {"eV_against_the_top_on_the_structures_mesh": -0.63, "parting_C3–H4_Å": 1.1, "bonded": "C to 3 Ru; N to 1 Ru; C to 1 Ru"}, "top": {"eV_against_the_top_on_the_structures_mesh": 0.0, "parting_C3–H4_Å": 1.55, "bonded": "C to 3 Ru; N to 1 Ru; C to 2 Ru; H to 1 Ru"}, "after": {"eV_against_the_top_on_the_structures_mesh": -0.61, "parting_C3–H4_Å": 2.91, "bonded": "C to 3 Ru; N to 1 Ru; C to 2 Ru; H to 3 Ru"}}, "at_the_top": {"bonds_to_the_slab_Å": {"C1–Ru(s)": [1.97, 2.02, 2.11], "N2–Ru(s)": [2.19], "C3–Ru(s)": [2.06, 2.22], "H4–Ru(s)": [1.69]}, "own_bonds_Å": {"C1–N2": 1.42, "N2–C3": 1.43, "C3–H5": 1.1, "N2–C6": 1.47, "C6–H7": 1.1, "C6–H8": 1.1, "C6–H9": 1.1}, "bader_charge_e": -0.63, "bader_charges_e": {"C1": -0.14, "N2": -1.04, "C3": 0.07, "H4": -0.04, "H5": 0.07, "C6": 0.31, "H7": 0.06, "H8": 0.04, "H9": 0.04}, "work_function_eV": {"clean": 5.3, "with_it": 4.29}, "d_band_centre_of_the_bonded_atoms_when_clean_eV": -1.46, "largest_move_of_a_slab_atom_Å": 0.16, "wavenumbers_cm-1": "837i 101 137 176 242 313 354 360 453 494 621 656 814 882 960 1088 1114 1167 1274 1392 1423 1433 1755 2947 2975 3027 3054", "structure_Å": "C1 0.00 0.00 1.24; N2 0.26 1.09 2.10; C3 1.32 1.97 1.70; H4 2.70 1.25 1.80; H5 1.41 2.80 2.42; C6 -0.55 1.37 3.29; H7 -1.54 0.91 3.14; H8 -0.66 2.45 3.42; H9 -0.06 0.93 4.17; Ru(s) -1.51 -0.72 0.11; Ru(s) -0.15 1.74 0.05; Ru(s) 1.35 -0.79 0.04; Ru(s) 2.63 1.62 0.15"}}, "run_times": ["a search for a fragment's poses with the learned potential PET-MAD (73 atoms): 333 s on 16 vCPUs (AMD EPYC).", "a search for a step's saddles with the learned potential PET-MAD (73 atoms): 281 s on 16 vCPUs (AMD EPYC).", "rev-vdW-DF2 search for a saddle and its ends in our DFT code, with the learned potential PET-MAD choosing the steps (73 atoms): 467 s on 16 vCPUs (AMD EPYC).", "rev-vdW-DF2 relaxation of a slab in our DFT code (64 atoms): 29 s on 16 vCPUs (AMD EPYC).", "rev-vdW-DF2 single point on a slab in our DFT code, with a search for lower electronic states, 3 runs (64 to 73 atoms): 16 to 310 s each on 16 vCPUs (AMD EPYC).", "r²SCAN+rVV10 single point on a slab in our DFT code, with a search for lower electronic states, 2 runs (64 to 73 atoms): 130 to 183 s each on 16 vCPUs (AMD EPYC, Intel Xeon).", "optB88-vdW single point on a slab in our DFT code, with a search for lower electronic states, 2 runs (64 to 73 atoms): 32 to 79 s each on 16 vCPUs (AMD EPYC, Intel Xeon).", "RPBE single point on a slab in our DFT code, with a search for lower electronic states, 2 runs (64 to 73 atoms): 24 to 57 s each on 16 vCPUs (AMD EPYC, Intel Xeon).", "searches for saddles and their ends with a learned potential, and not DFT (73 atoms): 11 s on one shared H100.", "rev-vdW-DF2 force constants of an adsorbate by finite differences in our DFT code, 2 runs (73 atoms): 324 to 373 s each on 16 vCPUs (AMD EPYC)."]}